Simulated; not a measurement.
{"formula": "EuB2O4", "space_group": "Pbcn", "property": "lattice thermal conductivity", "of": {"temperature_K": 600}, "method": {"name": "the phonons' Boltzmann equation with three-phonon, four-phonon and isotope scattering but none by spins, and wave-like tunnelling between branches, on forces from r²SCAN", "program": "The DFT code, phono3py 4.13 and FourPhonon 1.3, with our own scripts for the force constants", "known_error": "In our tests near 300 K, some in PBEsol, crystals that were too anharmonic for this method or had imaginary modes came out at 0.3 to 4 times the measured value."}, "notes": ["The forces are those of the ferromagnetic state that was calculated, at 0 K. Heat that the spins carry is left out, and so is their scattering of phonons. That scattering would lower the lattice's part, above all where the spins are disordered. In our test at 300 K, MnF₂, MnO and MnTe, and NiO and Fe₂O₃ with a U, came out at 0.7 to 1.4 times their measured conductivities, but Cr₂O₃ at 3.4 times.", "An element's sites are numbered in the order in which the structure lists them.", "Wavevectors q are in the reciprocal axes of the conventional cell.", "The remaining notes are on the crystal's structure and ground state.", "r²SCAN can make the volume of a compound of divalent Eu 5% too small.", "r²SCAN puts europium's filled 4f states too high, so the real gap may be much wider than r²SCAN's.", "r²SCAN can choose the wrong magnetic order, or give one to a crystal that really has none."], "caution": "Some of these results are doubtful; see the notes after them.", "values": {"conductivity_W_per_m_K": null}, "structure": {"cell": {"a": 12.044, "b": 4.34, "c": 6.533}, "sites": [["Eu", "4c", 0, 0.2373, 0.25], ["B", "8d", 0.1944, 0.3281, 0.6271], ["O", "8d", 0.0911, 0.2329, 0.5949], ["O", "8d", 0.2111, 0.3525, 0.1479]], "relaxed_in": "r²SCAN", "starting_structure": "a measured one from the Crystallography Open Database"}, "ground_state": {"method": "r²SCAN", "program": "dft", "energy_above_hull_meV_per_atom": 11, "magnetic_order": "ferromagnetic", "kind_of_order_is_decided_in_this_method": false}, "notes_on_the_results": {"notes": ["The conductivity isn't settled, since the calculation gives its phonons a mean width of 11.3% of their frequencies, which is too wide for the method, whose limit is 8%. That width may be the method's error, since the crystal has stiff bonds, with phonons up to 1554 cm⁻¹, and where such bonds swing, as in a molecular ion, this method can overstate four-phonon scattering. Without four-phonon scattering, whose calculated rates are unsure once they are so high, the mean width would be 4.0%. The fitted force constants give no imaginary phonon.", "The solution itself came to 2.81 W/(m K), as a mean over directions. That and the figures below may be far off, and count as no values. In our tests, crystals that were too anharmonic mostly came out at 0.4 to 0.9 times their measured conductivities, but CuI at 4 times. The force constants were fitted to the forces in 50 randomly displaced supercells, with Born charges found by perturbation theory with PBEsol+U, on the crystal as relaxed in that, with a U of 8.8 eV on Eu.", "By direction, the solution came to 1.17 W/(m K) along a, 6.32 along b and 0.93 along c.", "The heat capacity is 2.79 MJ/(m³ K). In displacements as large as classical thermal motion's, the cubic forces are 19% of the harmonic ones. The strongest bonds set that figure, which says little of a loosely held atom. Over all the modes, most of which carry little heat, the phonons' widths are on average 11.3% of their frequencies, and would be 4.0% without four-phonon scattering. Four-phonon collisions make 30% of the scattering of those that carry the heat.", "Half of the heat is carried by phonons below 532 cm⁻¹, and nine tenths below 915, in a spectrum that reaches 1554. Half is carried by free paths of over 3.0 nm, in modes that hold 5.7% of the heat capacity. Half is carried by phonons that are faster than 4.5 km/s, and half by those that live longer than 0.49 ps. These medians follow whichever modes still carry the heat, so more scattering can raise them. Those figures are of the mean over directions. In the worst one, half of the heat is carried by modes that hold 0.14% of the heat capacity, and the carriers' velocities have a median component that way of 1.9 km/s, and their lifetimes a median of 6.3 ps. In the best, those are 5.1%, 5.2 km/s and 0.45 ps.", "By frequency, in steps of 200 cm⁻¹ from zero, the shares of the heat are 31, 15, 18, 21, 10 and 4%, with 2% above 1200. By branch, counted from the lowest at each wavevector, the first 6 carry 7, 6, 6, 5, 1 and 0%, and the other 78 together 75%.", "These are the 8 modes with the largest shares of the heat on this mesh of 189 wavevectors, each with its number of equivalent wavevectors, its frequency, speed and lifetime, and their joint share: branch 3 at q = (0, 0, 1/7), ×2, 27 cm⁻¹, 3.6 km/s, 21 ps, 2.1%; branch 4 at q = (1/3, 0, 1/7), ×4, 61 cm⁻¹, 5.2 km/s, 3.7 ps, 1.8%; branch 2 at q = (0, 0, 1/7), ×2, 15 cm⁻¹, 2.0 km/s, 37 ps, 1.2%; branch 3 at q = (1/3, 1/9, 1/7), ×8, 48 cm⁻¹, 2.6 km/s, 4.6 ps, 0.9%; branch 4 at q = (0, 1/9, 1/7), ×4, 58 cm⁻¹, 4.6 km/s, 2.5 ps, 0.9%; branch 4 at q = (0, 1/9, 0), ×2, 57 cm⁻¹, 5.2 km/s, 3.1 ps, 0.9%; branch 1 at q = (0, 1/9, 1/7), ×4, 29 cm⁻¹, 2.6 km/s, 7.0 ps, 0.8%; branch 2 at q = (0, 1/9, 1/7), ×4, 37 cm⁻¹, 3.4 km/s, 4.0 ps, 0.8%. The modes nearest Γ also stand for the longer waves that the mesh misses, so their shares, and those of the lowest frequencies, depend on the mesh. The four-phonon rates are sampled at random, so the lifetime and share of a mode that is scattered mostly that way can be far off.", "It would be 59% higher without four-phonon scattering, 5% higher with one isotope of each element, and 3% lower by relaxation times, which treat every collision as resisting the flow. Tunnelling between modes gives 14% of it, or 0.39 W/(m K), which is left out of the shares of the heat above. Our own correction for the longest sound waves, which phono3py's mesh samples poorly, gives 5% of the conductivity. In grains of 100 nm, whose walls scatter every phonon, it is 2.66 W/(m K), or 95% as much. That includes 0.39 W/(m K) of tunnelling, which was calculated again with the walls' scattering added to the modes' widths. Of the heat in those grains, tunnelling aside, half is carried below 561 cm⁻¹ and nine tenths below 916, and the lowest three branches carry 16%. With tunnelling, the conductivity within such a grain is 1.10 W/(m K) along a, 6.13 along b and 0.76 along c. Tunnelling isn't calculated again for the mean values without four-phonon scattering and with one isotope of each element, but is held at 0.39 W/(m K).", "By the fitted force constants, the lowest optical mode at Γ is 41 cm⁻¹, moving the atoms mostly along c, with 83% of its kinetic energy on Eu and 15% on O (14% on O1); and the lowest mode of the waves that double the cell, at q = (1/2, 0, 0), is 30 cm⁻¹, moving the atoms mostly along c, with 72% of its kinetic energy on Eu and 22% on O (14% on O1). Under 40 cm⁻¹ the fit can be off by tens of cm⁻¹, and can hide a weak instability. A mode can be low because its atoms are heavy, so these shares needn't show which atom is held most loosely.", "At 600 K its phonons are strongly damped. Heat then also shifts their frequencies, which is left out, and can change the value by a third or more. The widths and the four-phonon share may be too high, and the conductivity too low, since the crystal has stiff bonds, with phonons up to 1554 cm⁻¹, and where such bonds swing, as in a molecular ion, this method can overstate four-phonon scattering.", "A separate calculation of its harmonic spectrum, by frozen waves, found no imaginary mode at its own wavevectors.", "The remaining notes are on the crystal's structure and ground state.", "Going by its formulas, the lowest mixture of competing phases holds more trivalent Eu than the crystal does. r²SCAN binds that ion too weakly, and so puts the crystal too low against that mixture.", "The magnetic order is undecided, since the lowest states are too close to rank with confidence.", "The gap depends on the order: in r²SCAN and on the same k-points, another state, with opposed spins and no net moment, has a gap that is 0.09 eV wider."]}, "run_times": {"this_property": ["Drawing of randomly displaced supercells: 4 s on 4 vCPUs (AMD EPYC).", "r²SCAN single point, 54 runs (spin-polarised): from 69 s (84 atoms, 24 k-points) to 6.8 min (140 atoms, 36 k-points) on 16 vCPUs (AMD EPYC), summing to 2.2 h.", "PBEsol+U single point, 2 runs (28 atoms, spin-polarised): 12 s (24 k-points) and 1.7 min (126 k-points) on 4 vCPUs.", "PBEsol+U relaxation (28 atoms, 24 k-points, spin-polarised, 6 steps): 36 s on 4 vCPUs (Intel Xeon 6975P-C).", "PBEsol+U single point with band energies, 2 runs (28 atoms, 126 k-points, spin-polarised): 32 s (bands at 14 k-points) and 3.3 min (bands at 69 k-points) on 4 vCPUs (Intel Xeon).", "PBEsol+U DFPT permittivity and Born charges with their ground state (28 atoms, 24 k-points, further k-points of its own for the field's response, spin-polarised): 45 s on 16 vCPUs (AMD EPYC).", "phono3py and FourPhonon, phonon Boltzmann transport with three-phonon scattering and randomly sampled four-phonon processes, after a fit of force constants to given forces (28 atoms, 189 three-phonon q-points): 9.3 min on 16 vCPUs (AMD EPYC).", "Together these used 38 vCPU-hours."]}}